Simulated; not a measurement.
{"formula": "Mg4ZnSe5", "space_group": "R3m", "property": "point defect", "of": {"defect": "interstitial Se"}, "method": {"name": "HSE06 supercell at one k-point, with the atoms held where r²SCAN+rVV10 left them after a search in PBEsol, and corrected for its size", "program": "VASP 6.6.1, with our DFT code for the band gap and the permittivities, and pydefect 0.10.1 for the correction", "known_error": "This sort of defect wasn't checked systematically, but donors' levels deeper than 0.1 eV were 0.3 eV from measured ones on average, and anion vacancies' 0.5 eV."}, "notes": ["Charges from +2 to −2 were calculated, in a supercell of 70 atoms whose images lie 11.0 Å apart. There, at one mean-value k-point, away from Γ, VASP relaxed 16 defect structures with PBEsol, and then, with r²SCAN+rVV10, the best at each charge that the defect held. A relaxation stops, often at its first step in the second functional, once it is predicted to gain under 4 meV more in the first or 8 meV in the second, and that gain is counted. One that runs out of steps may have up to 50 meV left. The size correction (after Kumagai and Oba) uses a static permittivity of 7.0 to 7.3 by axis.", "Only its likeliest places were calculated, so a lower one may have been missed. Only the nearest neighbours are listed, so longer bonds may be left out.", "The remaining notes are on the crystal's structure and ground state.", "The gap in r²SCAN+rVV10 is typically 20 to 30% too narrow, by our tests."], "caution": "Some of these results are doubtful; see the notes after them.", "structure": {"cell": {"a": 4.146, "c": 50.966}, "sites": [["Mg", "3a", 0, 0, 0], ["Mg", "3a", 0, 0, 0.1979], ["Mg", "3a", 0, 0, 0.4011], ["Mg", "3a", 0, 0, 0.5989], ["Zn", "3a", 0, 0, 0.7994], ["Se", "3a", 0, 0, 0.1475], ["Se", "3a", 0, 0, 0.3508], ["Se", "3a", 0, 0, 0.5486], ["Se", "3a", 0, 0, 0.7514], ["Se", "3a", 0, 0, 0.9497]], "relaxed_in": "r²SCAN+rVV10", "starting_structure": "a calculated one from the Alexandria database"}, "values": {"host_band_gap_eV": 3.05, "stable_charges": [2, 0, -2], "further_charges_may_be_stable": true, "transition_levels": [{"charges": "+2/0", "above_valence_band_eV": 0.39, "below_conduction_band_eV": 2.66}, {"charges": "0/-2", "above_valence_band_eV": 2.94, "below_conduction_band_eV": 0.11}]}, "ground_state": {"method": "r²SCAN+rVV10", "program": "our DFT code", "energy_above_hull_meV_per_atom": 30, "magnetic_order": "none"}, "notes_on_the_results": {"notes": ["VASP then ran HSE06 on five of the defect's structures and on the perfect cell, with the atoms held. Those are the states that were stable in r²SCAN or might become so, and the hybrid hasn't tested any other charge. The valence-band top is the perfect cell's highest level, moved by r²SCAN's step from its k-point to the true top, and the gap of 3.0 eV is HSE06's by our DFT code.", "As the Fermi level rises through the gap, the defect's charge goes from +2 to 0, then −2. (+2/0) lies 0.39 eV above the valence-band top and 2.66 eV below the conduction-band bottom. It takes more than one electron at once (negative U), and there the charge +1 lies 0.12 eV higher. (0/−2) lies 2.94 eV above the valence-band top and 0.11 eV below the conduction-band bottom. It takes more than one electron at once, but there the charge −1 lies 0.04 eV higher, so near that a negative U isn't shown.", "Counting from the valence-band top, the study from r²SCAN+rVV10's energies, in the same gap, has (+2/0) at 0.35 eV; (0/−1) at 2.75 eV; (−1/−2) at 2.89 eV.", "At a charge of −2, it has 1 Zn at 2.31 Å and 3 Mg at 2.46 Å. At a charge of 0, it has 1 Se at 2.39 Å and 3 Mg at 2.49 to 2.66 Å, and one Se atom has moved 1.2 Å away from it. At a charge of +2, it has 2 Se at 2.43 to 2.49 Å and 1 Mg at 2.70 Å, and one Mg atom has moved 1.9 Å away from it.", "That near the conduction-band bottom, and at so high a charge, (0/−2) may not lie in the gap at all, given the error of the correction for the cell's size. Not every starting structure settled in the search for a distortion that traps a hole at a charge of −2, so a lower state at a charge of −1 may have been missed.", "HSE06 often makes so wide a gap too narrow, by a few tenths of an eV or, in the widest, by over 2 eV, so levels may lie further from one edge or both than is given, and one just inside the true gap may be missed."]}, "run_times": {"this_property": ["Our DFT code, r²SCAN single point, 2 runs (10 atoms): 6 s (49 k-points) and 10 s (196 k-points) on 4 vCPUs (AMD EPYC 9R45).", "Our DFT code, r²SCAN single point with band energies, 3 runs (10 atoms): from 6 s (49 k-points, bands at 3 k-points) to 13 s (49 k-points, bands at 28 k-points) on 4 vCPUs, summing to 28 s.", "Our DFT code, HSE06 single point (10 atoms, 49 k-points): 31 s on 16 vCPUs (Intel Xeon).", "Our DFT code, r²SCAN DFPT Γ-point phonons, permittivity and Born charges with their ground state (10 atoms, 100 k-points, further k-points of its own for the field's response): 3.6 min on 4 vCPUs (Intel Xeon).", "pydefect, finite-size charge corrections, 28 runs: 2 to 3 s each on 4 vCPUs, summing to 63 s.", "Its runs, timed or not, include those on the perfect crystal, and the semilocal search for the defect's structures."]}}